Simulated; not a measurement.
{"formula": "K2CrCl3F", "space_group": "Immm", "property": "orbital make-up of the electronic states", "method": {"name": "r²SCAN+U (U = 1 eV on Cr), with Löwdin's projections of the states", "program": "our DFT code", "known_error": "In our tests on eleven compounds of Cr to Ni, VASP's U, which acts on other orbitals than our DFT code's, gave the d states 1 to 9 points more of the valence edge, in one made the lowest empty state another band's, and moved the d states' centre up by up to 0.4 eV and the anion's p down by up to 0.6 in the five where those were compared, while another choice of orbitals often changes a share by 10 to 60% of itself."}, "notes": ["Our DFT code projects the states on free atoms' orbitals, made orthogonal by Löwdin's method, and our own script averages over energy, so counts and shares are approximate.", "A shell's centre is the mean energy of the middle 80% of its filled states, over all its element's atoms, and its marks are the means around their 10% and 90% points. Its count includes its share of the bonds, so a formally empty shell has one too.", "What a shell has below the lowest energy that is counted, as in the 2s bands of N, O and F, is left out, so its count can be short.", "Energies are from the valence-band top, and states are counted down to −12 eV, or −17 for K 3p. A shell may have gaps between its marks, so its centre is a mean and needn't be a level. Weight in a distant band can pull a mark far out, and the centre too.", "The U lowers the filled states of the shell that it acts on and raises the empty ones, so these figures depend on its size.", "The shares of the highest filled and the lowest empty state are means over any states that are degenerate with them. Those within 0.3 eV can differ, since a flatter band nearby can outweigh that state.", "The rest of the states lies in shells that aren't named, such as most elements' outer s, or in no orbital, as between the atoms. Most metals' empty p shells aren't projected on, so their neighbours' counts and shares take in part of that weight.", "The remaining notes are on the crystal's structure and ground state.", "In our tests on five chlorides and bromides, the gap in r²SCAN with a U was up to 1.5 eV too narrow. We have tested no fluoride, whose gap may be several eV too narrow.", "r²SCAN+U can choose the wrong magnetic order, or give one to a crystal that really has none."], "caution": "The crystal's structure or ground state is in some doubt; see the notes after the results.", "values": {"filled_shells": {"K 3p": {"electrons_per_atom": 6.0, "centre_eV": -14.13, "lower_mark_eV": -14.2, "upper_mark_eV": -14.0}, "Cr 3d": {"electrons_per_atom": 4.4, "centre_eV": -2.32, "lower_mark_eV": -5.7, "upper_mark_eV": -0.7}, "Cl 3p": {"electrons_per_atom": 5.7, "centre_eV": -3.94, "lower_mark_eV": -5.2, "upper_mark_eV": -3.2}, "F 2p": {"electrons_per_atom": 5.7, "centre_eV": -6.27, "lower_mark_eV": -7.6, "upper_mark_eV": -4.4}}, "shares_within_0.3_eV_of_the_valence_band_top_percent": {"Cr 3d": 66, "Cl 3p": 30, "the rest": 5}, "shares_within_0.3_eV_of_the_conduction_band_bottom_percent": {"Cr 3d": 76, "Cl 3p": 8, "F 2p": 5, "the rest": 11}, "shares_of_the_highest_filled_state_percent": {"Cr 3d": 65, "Cl 3p": 30, "the rest": 5}, "shares_of_the_lowest_empty_state_percent": {"Cr 3d": 77, "Cl 3p": 7, "F 2p": 3, "the rest": 13}}, "structure": {"cell": {"a": 3.985, "b": 5.074, "c": 16.335}, "sites": [["K", "4i", 0, 0, 0.3515], ["Cr", "2a", 0, 0, 0], ["Cl", "2d", 0.5, 0, 0.5], ["Cl", "4i", 0, 0, 0.16], ["F", "2b", 0, 0.5, 0.5]], "relaxed_in": "r²SCAN+U (U = 1 eV on Cr)", "starting_structure": "a calculated one from the Alexandria database"}, "ground_state": {"method": "r²SCAN+U", "program": "our DFT code", "energy_above_hull_meV_per_atom": 5, "magnetic_order": "antiferromagnetic"}, "notes_on_the_results": {"notes": ["The highest energy at which K 3p holds most of the states is −13.91 eV, and the next band begins 5.90 eV above that.", "The remaining notes are on the crystal's structure and ground state.", "The lowest calculated mixture of competing phases rests on the fitted energy of Cr, with which that metal's compounds are usually off by 0.1 eV for each of its atoms, and seldom by over 0.3. Alloys and other metal-rich compounds of Cr are left out in r²SCAN+U, and one of them might lower the mixture.", "The electrons with a U may settle in several states, and this is the lowest that a search found in this cell."]}, "run_times": {"this_property": ["Our DFT code, r²SCAN+U single point with density of states (14 atoms, 100 k-points, 1,008-point k-mesh for the density of states, spin-polarised): 67 s on 16 vCPUs (Intel Xeon)."]}}